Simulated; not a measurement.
{"formula": "Pb2MgWO6", "space_group": "Pnma", "property": "electric field gradients and quadrupole couplings", "method": {"name": "r²SCAN", "program": "dft", "known_error": "In our tests on 74 crystals, 83 quadrupole couplings of various elements lay typically 10% from the measured ones, and within 25% four times in five, though small ones can be far off."}, "notes": ["The gradients are for atoms at rest. Vzz is the tensor's principal value of largest size. A coupling is the size of eQVzz/h, for the isotope's tabulated quadrupole moment Q (Stone, IAEA, INDC(NDS)-0833, 2021). A site's number counts its element's sites in the structure's order.", "Spin–orbit coupling is left out, which can move the gradients at and beside Pb and W. In our tests it moved some heavy elements' by next to nothing, and Bi's in Bi₂Se₃ by over half.", "We haven't compared a gradient at Pb and W with measurement, so the known error doesn't cover it.", "The remaining notes are on the crystal's structure and ground state.", "The gap in r²SCAN is typically 20 to 30% too narrow, by our tests."], "values": {"sites": {"Pb": {"Vzz_1e21_V_per_m2": -19.5, "asymmetry": 0.37}, "Mg": {"Vzz_1e21_V_per_m2": 0.99, "asymmetry": 0.32, "Vzz_axis": "towards a neighbouring O", "isotope": "25Mg", "quadrupole_coupling_size_MHz": 4.78, "highest_NQR_line_MHz": 1.4}, "W": {"Vzz_1e21_V_per_m2": 13.7, "asymmetry": 0.57}, "O1": {"Vzz_1e21_V_per_m2": -1.3, "asymmetry": 0.12, "isotope": "17O", "quadrupole_coupling_size_MHz": 0.802, "highest_NQR_line_MHz": 0.24}, "O2": {"Vzz_1e21_V_per_m2": 0.8, "asymmetry": 0.24, "isotope": "17O", "quadrupole_coupling_size_MHz": 0.498, "highest_NQR_line_MHz": 0.148}, "O3": {"Vzz_1e21_V_per_m2": -1.25, "asymmetry": 0.42, "isotope": "17O", "quadrupole_coupling_size_MHz": 0.771, "highest_NQR_line_MHz": 0.224}, "O4": {"Vzz_1e21_V_per_m2": -0.94, "asymmetry": 0.11, "isotope": "17O", "quadrupole_coupling_size_MHz": 0.579, "highest_NQR_line_MHz": 0.173}, "O5": {"Vzz_1e21_V_per_m2": 1.22, "asymmetry": 0.68, "isotope": "17O", "quadrupole_coupling_size_MHz": 0.757, "highest_NQR_line_MHz": 0.211}}}, "structure": {"cell": {"a": 11.493, "b": 7.916, "c": 5.738}, "sites": [["Pb", "8d", 0.1473, 0.0067, 0.2093], ["Mg", "4c", 0.3789, 0.25, 0.2462], ["W", "4c", 0.1135, 0.25, 0.7434], ["O", "4c", 0.0026, 0.25, 0.9845], ["O", "4c", 0.01, 0.25, 0.5055], ["O", "4c", 0.2358, 0.25, 0.0275], ["O", "4c", 0.2501, 0.25, 0.5406], ["O", "8d", 0.1341, 0.0102, 0.7732]], "relaxed_in": "r²SCAN", "starting_structure": "a measured one from the Crystallography Open Database"}, "ground_state": {"method": "r²SCAN", "program": "dft", "energy_above_hull_meV_per_atom": 0, "magnetic_order": "none"}, "run_times": {"this_property": ["r²SCAN single point with electric field gradients (40 atoms, 80 k-points): 18 s on 16 vCPUs (AMD EPYC)."]}}